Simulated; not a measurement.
{"formula": "Ta6Mo5Fe", "space_group": "Immm", "property": "relaxed structure and formation energy", "method": {"name": "r²SCAN", "program": "dft", "known_error": "On magnetic metals in our tests, it missed measured formation enthalpies by 0.08 eV per atom and volumes by 2% on average. Its competing phases and elements may have used any of our builds. Put on one zero, their energies agreed within 0.13 meV per atom in nine of ten, but about one magnetic run in fifty ended in another state."}, "notes": ["A learned potential took the relaxation's first steps, and DFT finished it. No distortion of lower symmetry was looked for, except any that an order of spins or orbitals brings, so the crystal may be unstable against one.", "The values with spin–orbit coupling rest on a further run, with no atom moved and the spins started along c. All the others leave it out.", "The hull is built from a list of measured and predicted phases of these elements, in the same method. Most of those were relaxed by a learned potential and then loosely by DFT, which in a few left the potential's cell as it was.", "In our tests the cohesive energies of 22 transition metals missed by 0.4 eV per atom on average, and a compound carries its elements' errors in proportion.", "The states at the Fermi level are averaged over about 0.1 eV.", "A label such as Ta1 counts that element's sites, in the structure's order.", "The formation energy is relative to bcc Ta, bcc Mo and ferromagnetic bcc Fe.", "Our list of phases has no other structure of this formula, so none was compared.", "r²SCAN puts the magnetic metals Cr, Fe and Co too low in energy beside many of their compounds, so one that has been made can seem unstable, most of all where that element is among its competing phases. In our tests, the formation energies of CoSb, Co₂P, Zr₂Co, HfCo₂, FeGe, FeSi and Cr₃Si lay about 0.1 to 0.2 eV per atom above measured ones, but those of Pt's alloys with Cr or Fe (CrPt₃, FePt, FePt₃ and Fe₃Pt) lay about as far below.", "r²SCAN can give a metal moments that are too large, or that the real one lacks, and can choose the wrong order."], "caution": "Some of these results are doubtful; see the notes after them.", "structure": {"cell": {"a": 4.514, "b": 6.388, "c": 13.555}, "sites": [["Ta", "4g", 0, 0.2522, 0], ["Ta", "8l", 0, 0.2489, 0.3347], ["Mo", "2b", 0, 0.5, 0.5], ["Mo", "4i", 0, 0, 0.1666], ["Mo", "4j", 0.5, 0, 0.3352], ["Fe", "2c", 0.5, 0.5, 0]], "relaxed_in": "r²SCAN", "before_relaxation": {"source": "a calculated one from the Alexandria database", "space_group": "Immm", "cell": {"a": 4.527, "b": 6.409, "c": 13.646}, "sites": [["Ta", "4g", 0, 0.2533, 0], ["Ta", "8l", 0, 0.2485, 0.335], ["Mo", "2b", 0, 0.5, 0.5], ["Mo", "4i", 0, 0, 0.1667], ["Mo", "4j", 0.5, 0, 0.3351], ["Fe", "2c", 0.5, 0.5, 0]]}}, "values": {"formation_energy_eV_per_atom": -0.156, "energy_above_hull_meV_per_atom": 25, "cohesive_energy_eV_per_atom": 6.87, "band_gap_eV": 0.0, "states_at_fermi_level_per_eV_per_atom": 0.56, "unenhanced_sommerfeld_coefficient_mJ_per_K2_per_mol_of_atoms": 1.33, "density_g_per_cm3": 13.77, "volume_Å3_per_atom": 16.29, "magnetic_order": "antiferromagnetic", "kind_of_order_is_decided_in_this_method": false, "net_moment_μB_per_formula_unit": 0.0, "formation_energy_with_spin_orbit_eV_per_atom": -0.163, "band_gap_with_spin_orbit_eV": 0.0, "states_at_fermi_level_with_spin_orbit_per_eV_per_atom": 0.57, "dimensions_of_bonding": 3, "is_polar": false, "nearest_neighbours_Å": {"Ta–Mo": 2.74, "Ta–Fe": 2.75}, "neighbours": {"Ta1": "6 Mo (2 at 2.74 and 4 at 2.77 Å), 2 Fe at 2.76 Å and 6 Ta (1 at 3.17, 4 at 3.18 and 1 at 3.22 Å)", "Ta2": "1 Fe at 2.75 Å, 7 Mo at 2.76 to 2.81 Å and 6 Ta (3 at 3.18, 1 at 3.21 and 2 at 3.22 Å)", "Mo1": "8 Ta (4 at 2.76 and 4 at 2.77 Å), 4 Mo at 3.19 Å and 2 Fe at 3.19 Å", "Mo2": "8 Ta (6 at 2.77 and 2 at 2.78 Å) and 6 Mo (4 at 3.19 and 2 at 3.21 Å)", "Mo3": "8 Ta (2 at 2.74, 4 at 2.76 and 2 at 2.81 Å), 2 Fe at 3.18 Å and 4 Mo (2 at 3.19 and 2 at 3.21 Å)", "Fe": "8 Ta (4 at 2.75 and 4 at 2.76 Å) and 6 Mo (4 at 3.18 and 2 at 3.19 Å)"}, "lowest_mixture_of_other_formulas": [{"formula": "TaMo", "space_group": "Pm-3m", "share_of_atoms": 0.786, "formation_energy_eV_per_atom": -0.199, "structure_is_from": "OQMD"}, {"formula": "Ta6Fe7", "space_group": "R-3m", "share_of_atoms": 0.155, "formation_energy_eV_per_atom": -0.094, "structure_is_from": "the Materials Project"}, {"formula": "Ta3Mo2", "space_group": "R-3m", "share_of_atoms": 0.059, "formation_energy_eV_per_atom": -0.177, "structure_is_from": "Alexandria"}], "energy_above_that_mixture_meV_per_atom": 25}, "notes_on_the_results": {"notes": ["The relaxed crystal is itself among the listed phases, one from Alexandria.", "The magnetic order is undecided, since the lowest states are too close to rank with confidence.", "A non-collinear magnetic order, of which none was calculated, is likely to be lower."]}, "run_times": {"relaxation_and_ground_state": ["The learned potential PET-OMat, first guess at the structure, which DFT may not use (12 atoms): 7 s on 4 vCPUs (AMD EPYC).", "r²SCAN single point, 20 runs: from 10 s (12 atoms, 240 k-points, light settings) to 7.5 min (24 atoms, 240 k-points, spin-polarised) on 4 vCPUs, summing to 33 min.", "r²SCAN single point (48 atoms, 108 k-points, spin-polarised, light settings): 3.1 min on 16 vCPUs (Intel Xeon Platinum 8488C).", "r²SCAN relaxation, 5 runs (spin-polarised): from 13 s (12 atoms, 192 k-points, 5 steps) to 83 s (24 atoms, 108 k-points, 4 steps) on 16 vCPUs, summing to 4.7 min.", "r²SCAN relaxation (12 atoms, 200 k-points, spin-polarised, 6 steps): 73 s on 4 vCPUs (AMD EPYC).", "r²SCAN single point with band energies (24 atoms, 240 k-points, bands at 164 k-points, spin-polarised): 6 s on one H100 GPU.", "r²SCAN single point with density of states (24 atoms, 50 k-points, 400-point k-mesh for the density of states, spin-polarised): 42 s on 16 vCPUs (AMD EPYC).", "r²SCAN+SOC single point with density of states (24 atoms, 50 k-points, 400-point k-mesh for the density of states): 10 s on one H100 GPU.", "Together these used 4.5 vCPU-hours and 16 s of an H100."]}}